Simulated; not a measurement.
{"formula": "In2Nb3Cl9", "space_group": "C2/m", "property": "refractive index and optical absorption", "method": {"name": "r²SCAN by independent particles, moved to HSE06's gap, without excitons, local fields, phonons or spin–orbit coupling", "program": "dft", "known_error": "In our tests on 54 crystals with direct gaps over 1.2 eV, it missed the refractive index measured below the gap by 3% on average, while Abbe numbers were about a quarter too high, and absorption near the edge was often only half the measured."}, "notes": ["The onsets share the error of HSE06's gap. We have no test on such crystals, and in our tests on other compounds of early transition metals HSE06 was usually wider than the measured gap, mostly an edge of absorption, by 0.4 to 1.0 eV."], "caution": "Some of these results are doubtful; see the notes after them.", "structure": {"cell": {"a": 11.294, "b": 15.105, "c": 9.608, "beta": 116.26}, "sites": [["In", "8j", 0.1059, 0.1488, 0.3429], ["Nb", "4i", 0.3959, 0, 0.1322], ["Nb", "8j", 0.1239, 0.4038, 0.1416], ["Cl", "4g", 0, 0.2718, 0], ["Cl", "4i", 0.2031, 0, 0.6658], ["Cl", "4i", 0.264, 0, 0.2973], ["Cl", "8j", 0.025, 0.3859, 0.3223], ["Cl", "8j", 0.2178, 0.2198, 0.6747], ["Cl", "8j", 0.2324, 0.1145, 0.988]], "relaxed_in": "r²SCAN", "starting_structure": "a calculated one from the Materials Cloud three-dimensional crystals database, as copied in the data set Massive Atomic Diversity"}, "values": {"refractive_index_at_long_wavelengths": 2.54, "electronic_permittivity": 6.44, "refractive_index_at_589_nm": 2.2, "refractive_index_at_589_nm_by_polarisation": {"along b": 2.15, "at 55° from a": 2.18, "at 29° from c": 2.26}, "birefringence_at_long_wavelengths": 0.016, "birefringence_at_589_nm": 0.106, "abbe_number": null, "onset_of_direct_absorption_at_1_per_μm_eV": 1.48, "onset_above_band_gap_eV": 0.07, "onset_of_direct_absorption_at_10_per_μm_eV": 1.55, "direct_absorption_at_589_nm_per_μm": 0, "efficiency_of_an_ideal_solar_cell_0.5_μm_thick_by_direct_absorption_percent": 18.8}, "ground_state": {"method": "r²SCAN", "program": "dft", "energy_above_hull_meV_per_atom": 0, "magnetic_order": "none"}, "notes_on_the_results": {"notes": ["Every transition is moved up by 0.39 eV, which makes the least direct gap 1.48 eV, as in HSE06. The band gap in HSE06 is 1.41 eV, and without phonons nothing is absorbed between the two.", "The transition across r²SCAN's least direct gap, at Γ, is weak: its Kane energy 2|p|²/m is 0.31 eV, as a mean over polarisations. The first transition at that point whose mean Kane energy is 1 eV or more lies 1.79 eV higher. But absorption is strong just above that gap, so the transition across the least direct gap doesn't describe the edge.", "The polarisations' onsets lie close together: their spread, from where one reaches 1 per μm to where all do, is 0.02 eV.", "Up to 8 eV, the mean ε₂, smoothed, has 5 peaks, of which the lowest in energy and the most prominent are 9.0 at 1.7 eV, 5.5 at 3.2 eV, 7.5 at 4.7 eV and 5.7 at 6.5 eV.", "The mean index rises by 1.4860 from 656 to 486 nm, for an Abbe number of 0.8, which doesn't count, since the crystal absorbs at or near those wavelengths.", "Sunlight (AM1.5G) offers 32.6 mA/cm² above the band gap of 1.41 eV, of which a film 500 nm thick on a mirror, with no reflection at its front, absorbs 18.6 by direct transitions. With only the radiative loss of a perfect absorber with that gap, a film's efficiency would be 18.8%.", "The remaining notes are on the crystal's structure and ground state.", "At its size, the gap in r²SCAN is typically 20 to 40% too narrow, by our tests, and can be under half the real one."]}, "run_times": {"this_property": ["HSE06 single point with band energies (28 atoms, 20 k-points, bands at 5 k-points): 59 s on 32 vCPUs (AMD EPYC).", "r²SCAN single point with independent-particle optics, 2 runs (28 atoms, 3×3×3 k-mesh): 26 s (1 k-point for the optics, 72 empty bands) and 6.6 min (162 empty bands) on 16 vCPUs (AMD EPYC).", "Together these used 2.4 vCPU-hours."]}}